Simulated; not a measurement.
{"formula": "Ba3Cu2Zn2P4", "space_group": "P-3m1", "property": "electric field gradients and quadrupole couplings", "method": {"name": "r²SCAN", "program": "dft", "known_error": "In our tests on 74 crystals, 83 quadrupole couplings of various elements lay typically 10% from the measured ones, and within 25% four times in five, though small ones can be far off."}, "notes": ["The gradients are for atoms at rest. Vzz is the tensor's principal value of largest size. A coupling is the size of eQVzz/h, for the isotope's tabulated quadrupole moment Q (Stone, IAEA, INDC(NDS)-0833, 2021). A site's number counts its element's sites in the structure's order."], "caution": "The crystal's structure or ground state is in some doubt; see the notes after the results.", "structure": {"cell": {"a": 4.171, "c": 16.635}, "sites": [["Ba", "1a", 0, 0, 0], ["Ba", "2c", 0, 0, 0.2772], ["Cu", "2d", "1/3", "2/3", 0.1389], ["Zn", "2d", "1/3", "2/3", 0.5554], ["P", "2d", "1/3", "2/3", 0.4054], ["P", "2d", "1/3", "2/3", 0.8615]], "relaxed_in": "r²SCAN", "starting_structure": "a calculated one from the Open Quantum Materials Database"}, "values": {"sites": {"Ba1": {"Vzz_1e21_V_per_m2": -10.5, "asymmetry": 0.0, "isotope": "137Ba", "quadrupole_coupling_size_MHz": 59.7, "highest_NQR_line_MHz": 29.8}, "Ba2": {"Vzz_1e21_V_per_m2": -8.82, "asymmetry": 0.0, "isotope": "137Ba", "quadrupole_coupling_size_MHz": 50.3, "highest_NQR_line_MHz": 25.2}, "Cu": {"Vzz_1e21_V_per_m2": 12.8, "asymmetry": 0.0, "Vzz_axis": "along c", "isotope": "63Cu", "quadrupole_coupling_size_MHz": 68.2, "highest_NQR_line_MHz": 34.1}, "Zn": {"Vzz_1e21_V_per_m2": 0.37, "asymmetry": 0.0, "isotope": "67Zn", "quadrupole_coupling_size_MHz": 1.09, "highest_NQR_line_MHz": 0.327}, "P1": {"Vzz_1e21_V_per_m2": -1.64, "asymmetry": 0.0}, "P2": {"Vzz_1e21_V_per_m2": -2.82, "asymmetry": 0.0}}}, "ground_state": {"method": "r²SCAN", "program": "dft", "energy_above_hull_meV_per_atom": 20, "magnetic_order": "none"}, "notes_on_the_results": {"notes": ["By Löwdin's projections, Cu's d orbitals hold 9.74 electrons, and dxy + dx²−y² − (dxz + dyz)/2 − dz² is −0.01, with z along the axis of Vzz. These counts move charge from anions to cations, so they compare only between sites with like neighbours, and to about 0.03 electron. A positive imbalance makes Vzz more positive, but uneven p orbitals, which aren't counted, often outweigh it.", "At Ba1, Ba2, Zn, P1 and P2, a coarser mesh of k-points may change the gradient by up to a quarter, or by 0.04 × 10²¹ V/m² where it is small.", "The remaining notes are on the crystal's structure and ground state.", "The ground state's bands, in r²SCAN, touch or overlap only slightly, and that functional can close a real gap."]}, "run_times": {"this_property": ["r²SCAN single point with electric field gradients (11 atoms, 900 k-points): 12 s on 16 vCPUs (AMD EPYC).", "r²SCAN single point with electric field gradients (11 atoms, 441 k-points): 23 s on 4 vCPUs (AMD EPYC).", "r²SCAN single point (11 atoms, 441 k-points): 32 s on 4 vCPUs (AMD EPYC).", "Together these used 6.9 vCPU-minutes."]}}